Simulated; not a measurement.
{"formula": "Ca3Ga2", "space_group": "C2/c", "property": "optical response and colour of a metal", "method": {"name": "r²SCAN", "program": "dft", "known_error": "In our tests on 21 metals, its reflectance near 633 nm missed the measured one by 4 percentage points in the median, but by 19 to 28 in copper, TiN and AuAl₂, and in an earlier test by 38 in VN."}, "notes": ["The spectrum is that of independent particles, without local fields or spin–orbit coupling. The free electrons' damping isn't calculated, but taken as 0.1 eV. The transitions between bands are smeared by 0.1 eV, and their lifetimes, which would smooth peaks and dips, are left out.", "A reflectance is a flat surface's at normal incidence, and the colour is that of its mirror reflection in daylight. They and ε are means over polarisations. The film is free-standing and has that mean ε, and the sunlight is AM1.5G. The sphere is far smaller than the wavelength, and a value for a range is a mean over photon energy.", "The lowest plasmon is taken as the first energy at which ε₁ rises through zero with an ε₂ under 2, or under 5 if that zero is sharp. The strongest peak of energy loss can lie far higher. Over 8 eV ε₁ often grazes zero, so the plasmon can be many eV wide, and another zero could have counted. Its energy hasn't been tested against measurement."], "values": {"unscreened_plasma_energy_of_free_electrons_eV": 2.71, "least_unscreened_plasma_energy_over_polarisations_eV": 2.48, "polarisation_of_plasmon_and_onset": "in the direction in which the crystal conducts best", "lowest_plasmon_eV": 11.59, "interband_onset_eV": null, "reflectance_percent": {"450 nm": 54, "550 nm": 58, "633 nm": 61, "650 nm": 62}, "permittivity_at_633_nm": {"ε1": -8.3, "ε2": 14}, "interband_ε2": {"0.5 eV": 34, "0.75 eV": 31, "1 eV": 23, "1.25 eV": 30, "1.5 eV": 31, "2 eV": 13, "3 eV": 5.4, "5 eV": 5.5}, "plasmonic_quality_−ε1/ε2_at_633_nm": 0.59, "colour_CIELAB": {"L*": 81, "a*": 1, "b*": 5, "C*": 5}, "sunlight_absorbed_by_an_opaque_piece_percent": 42, "daylight_through_a_10_nm_film_percent": 36, "width_of_hyperbolic_range_eV": 0.0, "absorption_of_a_small_sphere_in_water_um2_per_um3": {"400 to 700 nm": 30, "700 to 1350 nm": 5.5}, "mean_interband_ε2_from_800_to_2500_nm": 29}, "structure": {"cell": {"a": 8.422, "b": 8.211, "c": 8.307, "beta": 109.15}, "sites": [["Ca", "4e", 0, 0.1784, 0.25], ["Ca", "8f", 0.205, 0.457, 0.9705], ["Ga", "8f", 0.0933, 0.2112, 0.6574]], "relaxed_in": "r²SCAN", "starting_structure": "a guess, made by putting other elements into another crystal's structure, and relaxing or resizing it with learned potentials"}, "ground_state": {"method": "r²SCAN", "program": "dft", "energy_above_hull_meV_per_atom": 9, "magnetic_order": "none"}, "notes_on_the_results": {"notes": ["The free electrons' plasma energy is 2.71 eV (3.0 at 43° from c, 2.6 along b and 2.5 at 24° from a). The plasmon is given for light polarised in the direction in which the crystal conducts best. That polarisation's ε₁ first rises through zero at 1.14 eV, but with an ε₂ of 15 that is too damped to count as a plasmon. The lowest zero that is sharp, or has little loss, is the plasmon at 11.59 eV.", "Up to 8 eV, the mean ε₂ of the transitions between bands has a local peak of 35 at 1.4 eV. For light polarised in the direction in which the crystal conducts best, the ε₂ of the transitions between bands is already over 1 at 0.3 eV, the lowest energy that is looked at, so no onset is given. A clear window, in which it stays under 1 just above the plasmon, is looked for only where the plasmon lies under 5 eV.", "At 633 nm, by axis, ε is −15 + 15i at 34° from a, −7.9 + 15i along b and −2.5 + 12i at 53° from c. Depending on the polarisation, the reflectance runs from 51 to 72%, a contrast of 21 points.", "The absorption of a small sphere of it in water has no strong, clear peak between 0.5 and 5 eV, but rises to 79 μm² per μm³ by 5 eV. The sphere's plasmon needs ε₁ near −3.5 and a small ε₂.", "From 3.32 eV to 4.70 eV, ε₁ is negative for one polarisation and positive for another, and that is the widest of several such stretches. But to count as hyperbolic it has to be larger in size than ε₂ in both, and no such range is 0.05 eV wide. Within that stretch it comes nearest at 3.81 eV, where ε is −1.4 + 3.9i along b and 1.9 + 5.1i nearly perpendicular to the ab plane."]}, "run_times": {"this_property": ["r²SCAN single point with independent-particle optics (10 atoms, 240 k-points, 120-point k-mesh for the optics, 163 bands, k·p interpolation between the k-points): 49 s on 16 vCPUs (AMD EPYC)."]}}